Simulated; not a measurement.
{"formula": "AgCu2RuF8", "space_group": "P-1", "property": "lattice thermal conductivity", "of": {"temperature_K": 300}, "method": {"name": "the phonons' Boltzmann equation with three-phonon, four-phonon and isotope scattering but none by spins, and wave-like tunnelling between branches, on forces from r²SCAN", "program": "The DFT code, phono3py 4.13 and FourPhonon 1.3, with our own scripts for the force constants", "known_error": "In our tests near 300 K, some in PBEsol, crystals that were too anharmonic for this method or had imaginary modes came out at 0.3 to 4 times the measured value."}, "notes": ["The crystal is taken as perfectly ordered, and any mixing of its elements on one kind of site, as in a solid solution, would usually lower the conductivity, and greatly if their masses differ widely.", "The forces are those of the ferromagnetic state that was calculated, at 0 K. Heat that the spins carry is left out, and so is their scattering of phonons. That scattering would lower the lattice's part, above all where the spins are disordered. In our test at 300 K, MnF₂, MnO and MnTe, and NiO and Fe₂O₃ with a U, came out at 0.7 to 1.4 times their measured conductivities, but Cr₂O₃ at 3.4 times.", "Wavevectors q are in the reciprocal axes of the conventional cell.", "The remaining notes are on the crystal's structure and ground state.", "r²SCAN can choose the wrong magnetic order, or give one to a crystal that really has none."], "caution": "Some of these results are doubtful; see the notes after them.", "values": {"conductivity_W_per_m_K": null}, "structure": {"cell": {"a": 4.781, "b": 4.806, "c": 6.945, "alpha": 82.88, "beta": 82.42, "gamma": 85.81}, "sites": [["Ag", "1a", 0, 0, 0], ["Cu", "2i", 0.4729, 0.4806, 0.238], ["Ru", "1b", 0, 0, 0.5], ["F", "2i", 0.2168, 0.8058, 0.7054], ["F", "2i", 0.2537, 0.838, 0.2822], ["F", "2i", 0.2511, 0.3127, 0.4687], ["F", "2i", 0.3044, 0.3493, 0.9833]], "relaxed_in": "r²SCAN", "starting_structure": "a calculated one from the Alexandria database"}, "ground_state": {"method": "r²SCAN", "program": "dft", "energy_above_hull_meV_per_atom": 51, "magnetic_order": "ferromagnetic", "kind_of_order_is_decided_in_this_method": false}, "notes_on_the_results": {"notes": ["The conductivity isn't settled, since at 300 K the calculated widths of its phonons are on average 11.8% of their frequencies, and we trust this perturbation theory only up to 8%. The fitted force constants give no imaginary phonon.", "The solution itself came to 1.07 W/(m K), as a mean over directions. That and the figures below may be far off, and count as no values. In our tests, crystals that were too anharmonic mostly came out at 0.4 to 0.9 times their measured conductivities, but CuI at 4 times. The force constants were fitted to the forces in 142 randomly displaced supercells, without the long-range forces of Born charges, for which the crystal's gap in r²SCAN is too narrow.", "By direction, the solution came to 1.07 W/(m K) along a, 1.15 along b and 0.88 along c, and its principal values are 0.71, 1.11 and 1.39. The lowest lies 30° from c.", "The heat capacity is 2.75 MJ/(m³ K). In displacements as large as classical thermal motion's, the cubic forces are 22% of the harmonic ones. The strongest bonds set that figure, which says little of a loosely held atom. Over all the modes, most of which carry little heat, the phonons' widths are on average 11.8% of their frequencies. Four-phonon collisions make 27% of the scattering of those that carry the heat.", "Half of the heat is carried by phonons below 40 cm⁻¹, and nine tenths below 203, in a spectrum that reaches 526. Half is carried by free paths of over 2.1 nm, in modes that hold 1.9% of the heat capacity. Half is carried by phonons that are faster than 1.7 km/s, and half by those that live longer than 1.3 ps. These medians follow whichever modes still carry the heat, so more scattering can raise them.", "By frequency, in steps of 50 cm⁻¹ from zero, the shares of the heat are 57, 19, 9, 5, 3, 2 and 2%, with 3% above 350. By branch, counted from the lowest at each wavevector, the first 6 carry 22, 24, 15, 5, 6 and 3%, and the other 30 together 25%.", "These are the 8 modes with the largest shares of the heat on this mesh of 693 wavevectors, each with its number of equivalent wavevectors, its frequency, speed and lifetime, and their joint share: branch 3 at q = (0, 1/9, 0), ×2, 29 cm⁻¹, 3.8 km/s, 7.5 ps, 2.9%; branch 1 at q = (0, 0, 1/7), ×2, 10 cm⁻¹, 2.4 km/s, 21 ps, 2.8%; branch 3 at q = (1/11, 0, 0), ×2, 23 cm⁻¹, 3.9 km/s, 7.7 ps, 2.5%; branch 2 at q = (0, 1/9, 0), ×2, 23 cm⁻¹, 2.8 km/s, 8.0 ps, 1.7%; branch 1 at q = (0, 1/9, 1/7), ×2, 16 cm⁻¹, 3.1 km/s, 7.5 ps, 1.7%; branch 2 at q = (1/11, 0, 0), ×2, 18 cm⁻¹, 3.1 km/s, 8.1 ps, 1.6%; branch 3 at q = (0, 0, 1/7), ×2, 29 cm⁻¹, 3.9 km/s, 4.3 ps, 1.6%; branch 2 at q = (0, 0, 1/7), ×2, 12 cm⁻¹, 2.0 km/s, 14 ps, 1.4%. The modes nearest Γ also stand for the longer waves that the mesh misses, so their shares, and those of the lowest frequencies, depend on the mesh. The four-phonon rates are sampled at random, so the lifetime and share of a mode that is scattered mostly that way can be far off.", "It would be 23% higher without four-phonon scattering, the same with one isotope of each element, and the same by relaxation times. Tunnelling between modes gives 46% of it, or 0.49 W/(m K), which is left out of the shares of the heat above. Our own correction for the longest sound waves, which phono3py's mesh samples poorly, gives 6% of the conductivity. In grains of 100 nm, whose walls scatter every phonon, it is 1.02 W/(m K), or 95% as much. That includes 0.49 W/(m K) of tunnelling, which was calculated again with the walls' scattering added to the modes' widths. Of the heat in those grains, tunnelling aside, half is carried below 45 cm⁻¹ and nine tenths below 211, and the lowest three branches carry 57%. With tunnelling, the conductivity within such a grain is 1.02 W/(m K) along a, 1.09 along b and 0.85 along c. Tunnelling isn't calculated again for the mean values without four-phonon scattering and with one isotope of each element, but is held at 0.49 W/(m K).", "By the fitted force constants, the lowest optical mode at Γ is 48 cm⁻¹, with 39% of its kinetic energy on Ag, 25% on F, 24% on Cu and 11% on Ru; and the lowest mode of the waves that double the cell, at q = (1/2, 1/2, 1/2), is 18 cm⁻¹, with 79% of its kinetic energy on Ag and 13% on F. Under 40 cm⁻¹ the fit can be off by tens of cm⁻¹, and can hide a weak instability. A mode can be low because its atoms are heavy, so these shares needn't show which atom is held most loosely.", "At 300 K its phonons are strongly damped. Heat then also shifts their frequencies, which is left out, and can change the value by a third or more.", "In its harmonic spectrum, by frozen waves, a mode at Γ or on the zone's boundary is too soft, beside the calculation's noise, to be sure of its frequency or that it's real.", "The remaining notes are on the crystal's structure and ground state.", "The magnetic order is undecided, since the lowest states are too close to rank with confidence.", "The gap depends on the order: in r²SCAN and on the same k-points, another state, with opposed spins and no net moment, has a gap that is 0.11 eV wider.", "Without a U, the gap in r²SCAN of a compound with moments on an open d shell can be several times too narrow.", "The ground state leaves out spin–orbit coupling, which is strong on Ru, and can change or remove the moments, and with them the order and any gap."]}, "run_times": {"this_property": ["Drawing of randomly displaced supercells: 2 s on 4 vCPUs (Intel Xeon).", "r²SCAN single point, 146 runs (spin-polarised): from 62 s (48 atoms, 24 k-points) to 6.3 min (60 atoms, 32 k-points) on 16 vCPUs (Intel Xeon), summing to 6.4 h.", "phono3py and FourPhonon, phonon Boltzmann transport with three-phonon scattering and randomly sampled four-phonon processes, after a fit of force constants to given forces (12 atoms, 693 three-phonon q-points): 9.3 min on 16 vCPUs (Intel Xeon).", "Together these used 105 vCPU-hours."]}}